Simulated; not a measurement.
{"formula": "CeCuCd", "space_group": "P-62m", "property": "plasma frequency and Fermi velocity", "method": {"name": "r²SCAN", "program": "The DFT code and BoltzTraP2 26.3.1", "known_error": "In our tests on 28 metals, its plasma frequencies missed the measured ones by 13% in the median and were mostly too high, most of all in the magnets Fe and FeSn, at 1.7 and 2.6 times the measured."}, "notes": ["BoltzTraP2 interpolated the bands from 228 irreducible k-points. The sums over the Fermi surface are at 300 K, without spin–orbit coupling. The plasma frequency is Drude's, unscreened. All electrons are taken to have one mean free path λ, which isn't calculated. Correlations that make electrons heavier are left out.", "These are the figures of the magnetic order that is given, and can change much with that order.", "Where Ce's 4f states lie at the Fermi level, their correlation can make the real velocity and plasma frequency far lower.", "The remaining notes are on the crystal's structure and ground state.", "r²SCAN leaves the 4f electron of trivalent Ce at the Fermi level, which can make an insulator a metal. A partly filled 4f shell has several states in r²SCAN, and a calculation can end in one that is up to 0.1 eV per atom above the lowest.", "r²SCAN can give a metal moments that are too large, or that the real one lacks, and can choose the wrong order."], "caution": "The crystal's structure or ground state is in some doubt; see the notes after the results.", "values": {"plasma_frequency_eV": 3.33, "rms_fermi_velocity_1e5_m_per_s": 3.25, "resistivity_times_mean_free_path_1e-16_ohm_m2": 16.1, "lowest_plasma_frequency_eV": 2.94, "highest_plasma_frequency_eV": 3.98, "resistivity_times_mean_free_path_along_best_axis_1e-16_ohm_m2": 10.9, "resistivity_times_mean_free_path_along_worst_axis_1e-16_ohm_m2": 21.3, "spin_polarisation_of_current_percent": -21}, "structure": {"cell": {"a": 7.598, "c": 4.057}, "sites": [["Ce", "3f", 0.4163, 0, 0], ["Cu", "1a", 0, 0, 0], ["Cu", "2d", "1/3", "2/3", 0.5], ["Cd", "3g", 0.758, 0, 0.5]], "relaxed_in": "r²SCAN", "starting_structure": "a calculated one from the Materials Project"}, "ground_state": {"method": "r²SCAN", "program": "dft", "energy_above_hull_meV_per_atom": 23, "magnetic_order": "ferromagnetic", "kind_of_order_is_decided_in_this_method": false}, "notes_on_the_results": {"notes": ["The plasma frequency is 2.94 eV in the ab plane and 3.98 along c, with a root mean square of 3.33.", "The resistivity times λ is 21.3 × 10⁻¹⁶ Ω m² in the ab plane and 10.9 along c, with a harmonic mean of 16.1.", "The mean plasma frequency is 2.09 eV for the majority spin and 2.59 eV for the minority spin, which add in squares. In these sums the two spins have 0.55 and 0.35 states per eV and atom, with root-mean-square velocities of 2.62 and 4.04 × 10⁵ m/s. With one relaxation time, the current's spin polarisation is 21%, in favour of the minority spin.", "The remaining notes are on the crystal's structure and ground state.", "Learned potentials relaxed some other structures of this formula and put them higher, and DFT didn't calculate them, so one may still be lower.", "The magnetic order is undecided, since the lowest states are too close to rank with confidence.", "The magnetic order is in doubt, since the runs that ranked the orders may have filled the orbitals differently."]}, "run_times": {"this_property": ["r²SCAN single point with band energies, 5 runs (9 atoms, 576 k-points, spin-polarised): from 2.5 min (bands at 108 k-points) to 3.5 min (bands at 320 k-points) on 16 vCPUs (AMD EPYC), summing to 15 min.", "BoltzTraP2, band interpolation and Boltzmann transport, 3 runs (9 atoms, 15 bands): from 5 s (49 irreducible k-points) to 7 s (228 irreducible k-points) on 4 vCPUs (AMD EPYC), summing to 19 s.", "Together these used 4.0 vCPU-hours."]}}